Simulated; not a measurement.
{"formula": "Nb5NiRu6", "space_group": "Immm", "property": "orbital make-up of the electronic states", "method": {"name": "r²SCAN, with Löwdin's projections of the states", "program": "our DFT code", "known_error": "In our tests on 61 crystals, our DFT code and VASP agreed within 0.05 eV on a centre and 1 point on a share nine times in ten, but another choice of orbitals often changes a share by 10 to 60% of itself, and typically moves a centre by 0.1 eV, or by 0.3 for an early metal's d and 0.7 for a metal's p."}, "notes": ["Our DFT code projects the states on free atoms' orbitals, made orthogonal by Löwdin's method, and our own script averages over energy, so counts and shares are approximate.", "A shell's centre is the mean energy of the middle 80% of its filled states, over all its element's atoms, and its marks are the means around their 10% and 90% points. Its count includes its share of the bonds, so a formally empty shell has one too.", "Energies are from the Fermi level, and states are counted down to −12 eV, or −17 for Nb 4d. A shell may have gaps between its marks, so its centre is a mean and needn't be a level. Weight in a distant band can pull a mark far out, and the centre too.", "Densities of states are of both spins, and are converged to about 5%, except beside narrow peaks and in dips. Those at the Fermi level are averaged over about 0.1 eV, so beside a steep edge they take in its tail.", "The rest of the states lies in shells that aren't named, such as most elements' outer s, or in no orbital, as between the atoms. Most metals' empty p shells aren't projected on, so their neighbours' counts and shares take in part of that weight."], "values": {"filled_shells": {"Nb 4d": {"electrons_per_atom": 4.0, "centre_eV": -3.49, "lower_mark_eV": -5.3, "upper_mark_eV": -1.1}, "Ni 3d": {"electrons_per_atom": 8.8, "centre_eV": -1.71, "lower_mark_eV": -3.5, "upper_mark_eV": -0.6}, "Ru 4d": {"electrons_per_atom": 7.3, "centre_eV": -3.23, "lower_mark_eV": -5.1, "upper_mark_eV": -1.2}}, "states_at_the_fermi_level_per_eV_per_atom": 0.68, "mean_states_per_eV_per_atom_in_ranges_from_the_fermi_level": {"−1.5 to 0 eV": 0.75, "−0.3 to 0 eV": 0.51, "0 to 0.3 eV": 0.94, "0 to 1.5 eV": 1.22}, "shares_at_the_fermi_level_percent": {"Nb 4d": 43, "Ru 4d": 41, "Ni 3d": 7, "the rest": 9}, "states_at_the_fermi_level_per_eV_per_atom_of_its_element": {"Nb 4d": 0.69, "Ni 3d": 0.6, "Ru 4d": 0.55}}, "structure": {"cell": {"a": 4.287, "b": 6.681, "c": 12.786}, "sites": [["Nb", "2a", 0, 0, 0], ["Nb", "4i", 0, 0, 0.3581], ["Nb", "4j", 0.5, 0, 0.1786], ["Ni", "2d", 0.5, 0, 0.5], ["Ru", "4h", 0, 0.2732, 0.5], ["Ru", "8l", 0, 0.2367, 0.1674]], "relaxed_in": "r²SCAN", "starting_structure": "a calculated one from the Alexandria database"}, "ground_state": {"method": "r²SCAN", "program": "our DFT code", "energy_above_hull_meV_per_atom": 59, "magnetic_order": "none"}, "notes_on_the_results": {"notes": ["Within 1.5 eV of the Fermi level the density of states, per eV and atom and averaged over about 0.1 eV, is highest (1.47) at +1.10 eV. Within 1.5 eV of the Fermi level it is lowest (0.49) at −0.20 eV."]}, "run_times": {"this_property": ["Our DFT code, r²SCAN single point with density of states (12 atoms, 9×9×9 k-mesh, 16×16×16 k-mesh for the density of states): 55 s on 16 vCPUs (AMD EPYC)."]}}